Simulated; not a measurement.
{"material": "amorphous SiO₂/largely crystalline HfO₂ with an oxide layer of 75% Al and 25% Pb", "family": "dipole layers between amorphous silica and largely crystalline hafnia", "design": {"dopant": "Pb", "codopant": "Al", "share": 75}, "added_cations_1e14_per_cm2": {"Al": 5.44, "Pb": 1.81}, "method": "Learned potentials made this structure. NEP89 quenched the two films, and PET-MAD relaxed them, and then, with every mass set to 25 u, melted the middle of the stack at 5000 K, held it at 3200 K for 4.5 ps, cooled it to 1400 K in 9 ps and then to 100 K, and relaxed it. r²SCAN at 500 eV (PAW, Γ point, dipole correction) then relaxed it for up to 12 steps, towards 0.12 eV/Å. Atoms tagged 0 stayed where the potentials put them, and those tagged 2 moved as one body. The undoped stacks' and crystalline oxides' values were calculated beforehand in the DFT code, with the same PAW files. A threshold shift is the vacuum step of a blank, which is the same stack with a layer of HfO₂, less this stack's.", "check_against_measurements": "This method missed its check: for six elements, differences between mean shifts were 0.32 V off, where 0.25 was allowed and predicting no change gives 0.44. That supports a large change's direction, and not its size. The other quantities are unchecked. Measured with Al alone, in other stacks: +40 mV for each 10¹⁴/cm² (Suarez-Segovia et al., IEEE Electron Device Letters), and +0.12 V for 0.56 nm of its oxide (Zheng et al., IEEE Transactions on Electron Devices, 2022). No measured shift was compared for Pb.", "limits": "There is no silicon channel, gate metal or fixed charge, and the layer was put at the interface by hand. The potentials have no explicit long-range electrostatics. PET-MAD's energies favour large dipoles more than r²SCAN's do, so it probably exaggerates differences between layers. The slab's free faces can set its gap. The melt's height is fixed by an assumed volume for each oxide, which the added thickness mostly repeats.", "note": "This is one small glass. Its step scatters from glass to glass by 0.6 to 1.2 V, depending on the layer, so only the mean of many is a prediction. A state's shares are as the DFT code divides it among the atoms, and another division would give other shares.", "zero_of_the_shifts": "The blank only adds HfO₂ to HfO₂, which should shift nothing, yet its vacuum step lies 0.26 ± 0.05 V from that of the stack with no layer, for an unknown cause. So the zero of these shifts is unsure by about that much, and those from the blank were mostly more negative than the measured ones. This layer's mean shift is negative from the blank and positive from the stack with no layer, so the calculation doesn't show which way it moves a threshold.", "threshold_shift_of_all_cells_V": {"mean": -0.208, "standard_error": 0.081, "cells": 128, "mean_from_the_stack_with_no_layer": 0.057}, "r2SCAN": {"vacuum_step_hafnia_less_silica_eV": -0.072, "slab_gap_eV": 3.476, "highest_filled_state_shares": {"Si": 0.0, "O": 0.95, "Hf": 0.05, "Pb": 0.0, "Al": 0.0}, "lowest_empty_state_shares": {"Si": 0.29, "O": 0.52, "Hf": 0.01, "Pb": 0.17, "Al": 0.0}, "threshold_shift_V": -1.723, "largest_force_left_eV_per_angstrom": 0.042, "dopants": {"Al": {"effective_coordination_number": 4.11, "oxygen_bond_angstrom": 1.768, "share_of_its_oxygens_on_Si": 0.47, "share_of_its_oxygens_on_Hf": 0.53}, "Pb": {"effective_coordination_number": 4.81, "oxygen_bond_angstrom": 2.499, "share_of_its_oxygens_on_Si": 0.58, "share_of_its_oxygens_on_Hf": 0.33}}, "Si_O_Si_bridges": 43, "oxygens_on_one_Si": 10, "O_O_bonds": 0}, "structure_from_the_learned_potentials": {"cell_angstrom": [10.5, 10.5, 29.0], "elements": "Si O O Si O O Si O O O O O O O O O O O Si Si O Si O O O O Si Si O O Si O O Si Si O Si O Si Si O O O O Si Si O O O O O O O Si Si O O O Si Si Si O O Si O O O Si O O O Si O O O O Hf O O O O Hf O O O O Hf O O O O O O Hf O Hf O O Hf O O O O Hf Hf Hf Hf Hf O Hf Hf Hf Hf O Hf Hf Hf O Hf O O O O Hf O Hf O O O O O O O O O O Hf O O Hf O Hf O O Pb Al O O O Al O O Pb O O Al O O O Al O Al Al", "tags": "0010011010001101100100001001101110110010011110000110110111001001011101011112112111121122221212222122122211212111212211221112211122121222112221121111111111111111111", "positions_angstrom": [[9.808, 4.388, 6.153], [6.827, 3.411, 7.946], [9.256, 6.71, 12.16], [0.954, 9.727, 6.6], [6.502, 7.398, 5.604], [5.009, 6.503, 9.848], [2.955, 4.524, 9.359], [2.878, 5.903, 8.508], [8.623, 7.759, 9.885], [0.759, 0.532, 5.614], [5.803, 4.938, 6.156], [9.678, 7.114, 7.608], [4.944, 5.847, 12.414], [4.979, 1.506, 14.21], [9.866, 4.404, 7.767], [3.056, 8.249, 9.519], [9.371, 1.403, 12.177], [4.779, 7.23, 7.441], [6.358, 0.833, 6.588], [8.715, 0.207, 11.308], [8.28, 4.0, 5.758], [10.03, 7.358, 6.045], [0.396, 3.266, 5.66], [7.738, 0.859, 7.487], [7.147, 5.481, 11.006], [0.888, 8.255, 5.919], [6.811, 3.658, 6.35], [9.667, 7.915, 11.124], [1.877, 10.134, 10.818], [4.859, 0.7, 7.304], [10.421, 4.087, 9.233], [2.846, 8.191, 12.286], [4.227, 3.436, 13.073], [3.263, 0.778, 7.738], [5.76, 3.269, 9.128], [3.15, 4.702, 10.937], [3.914, 7.117, 8.784], [10.159, 9.804, 7.622], [3.485, 1.799, 13.589], [6.037, 6.415, 6.799], [4.265, 3.652, 8.765], [8.873, 4.009, 12.225], [6.16, 2.683, 10.479], [1.518, 3.874, 9.104], [3.66, 4.83, 12.482], [0.844, 1.93, 6.465], [7.196, 6.24, 7.958], [6.655, 10.052, 5.607], [10.175, 5.834, 5.478], [0.813, 3.202, 12.506], [9.751, 5.31, 10.101], [2.39, 1.992, 7.028], [0.729, 7.762, 10.736], [3.254, 0.52, 10.783], [7.415, 8.677, 6.001], [9.413, 9.332, 11.822], [9.967, 2.832, 10.15], [3.272, 1.157, 9.296], [9.21, 0.554, 8.134], [8.287, 7.394, 8.376], [9.972, 2.838, 11.782], [6.299, 2.237, 5.743], [8.869, 8.301, 5.357], [2.148, 8.542, 10.862], [10.222, 1.77, 7.664], [6.411, 7.932, 11.537], [7.16, 0.229, 11.698], [5.859, 6.493, 11.226], [7.6, 8.695, 7.644], [8.977, 0.349, 9.711], [2.43, 9.941, 7.268], [8.728, 5.378, 11.376], [5.696, 9.874, 16.21], [0.461, 9.412, 15.406], [6.424, 5.475, 19.976], [6.282, 9.013, 23.632], [6.634, 4.577, 18.152], [6.445, 7.968, 19.545], [2.784, 9.016, 23.634], [9.829, 2.636, 19.302], [8.194, 8.548, 17.795], [1.222, 6.851, 19.495], [0.27, 4.688, 15.021], [4.528, 6.61, 21.629], [9.924, 7.066, 16.142], [2.839, 0.158, 14.068], [4.526, 2.612, 23.206], [9.78, 6.574, 23.591], [1.03, 9.335, 21.82], [2.78, 3.761, 23.643], [8.208, 5.817, 17.979], [6.278, 1.32, 23.576], [5.36, 9.491, 13.498], [2.78, 10.45, 22.1], [1.022, 1.364, 21.621], [6.282, 10.451, 22.104], [4.526, 1.36, 21.62], [10.034, 7.97, 19.34], [9.781, 10.454, 22.106], [9.782, 9.018, 23.638], [9.905, 5.463, 20.085], [4.531, 9.333, 21.815], [8.03, 1.364, 21.624], [4.532, 7.866, 23.21], [0.867, 0.945, 19.39], [8.065, 1.537, 19.569], [1.028, 2.612, 23.211], [0.892, 3.952, 19.49], [6.275, 3.761, 23.633], [9.758, 5.183, 16.614], [8.284, 7.026, 19.56], [8.559, 1.828, 16.105], [8.033, 7.867, 23.211], [4.971, 5.613, 17.879], [6.278, 5.201, 22.11], [2.779, 5.202, 22.116], [4.775, 6.829, 19.45], [6.72, 2.875, 19.011], [1.031, 7.868, 23.216], [9.778, 1.322, 23.581], [1.928, 2.505, 18.785], [2.493, 10.371, 19.85], [2.984, 7.783, 19.814], [9.78, 5.204, 22.117], [8.034, 6.612, 21.628], [1.476, 0.558, 15.73], [9.622, 0.144, 20.046], [6.549, 0.119, 19.84], [8.031, 4.086, 21.823], [8.034, 9.335, 21.818], [2.478, 5.215, 19.992], [2.78, 6.573, 23.587], [0.407, 0.168, 17.612], [2.776, 1.319, 23.571], [1.029, 4.088, 21.828], [6.283, 6.571, 23.581], [10.196, 8.761, 17.271], [1.554, 8.114, 17.85], [4.526, 4.084, 21.818], [8.028, 2.615, 23.21], [9.778, 3.763, 23.643], [6.558, 9.557, 18.17], [8.1, 3.754, 16.491], [1.026, 6.615, 21.633], [6.491, 2.784, 12.783], [3.608, 9.099, 13.593], [3.199, 1.582, 11.974], [4.534, 8.561, 18.027], [2.356, 2.453, 14.622], [5.997, 0.172, 14.68], [7.525, 0.999, 14.693], [0.739, 5.26, 17.953], [1.121, 7.244, 14.4], [7.918, 0.724, 17.636], [2.449, 5.204, 13.477], [5.91, 9.54, 11.809], [4.533, 10.083, 10.948], [2.937, 10.255, 17.003], [10.411, 1.828, 15.598], [2.856, 9.185, 18.608], [3.436, 8.168, 15.063], [1.394, 3.843, 14.012], [4.104, 9.093, 16.364]]}, "structure_after_r2SCAN": {"cell_angstrom": [10.5, 10.5, 29.0], "elements": "Si O O Si O O Si O O O O O O O O O O O Si Si O Si O O O O Si Si O O Si O O Si Si O Si O Si Si O O O O Si Si O O O O O O O Si Si O O O Si Si Si O O Si O O O Si O O O Si O O O O Hf O O O O Hf O O O O Hf O O O O O O Hf O Hf O O Hf O O O O Hf Hf Hf Hf Hf O Hf Hf Hf Hf O Hf Hf Hf O Hf O O O O Hf O Hf O O O O O O O O O O Hf O O Hf O Hf O O Pb Al O O O Al O O Pb O O Al O O O Al O Al Al", "tags": "0010011010001101100100001001101110110010011110000110110111001001011101011112112111121122221212222122122211212111212211221112211122121222112221121111111111111111111", "positions_angstrom": [[9.808, 4.388, 6.153], [6.827, 3.411, 7.946], [9.265, 6.718, 12.152], [0.954, 9.727, 6.6], [6.502, 7.398, 5.604], [5.008, 6.498, 9.843], [2.957, 4.523, 9.358], [2.878, 5.903, 8.508], [8.621, 7.769, 9.88], [0.759, 0.532, 5.614], [5.803, 4.938, 6.156], [9.678, 7.114, 7.608], [4.966, 5.818, 12.402], [4.983, 1.477, 14.198], [9.866, 4.404, 7.767], [3.046, 8.254, 9.487], [9.357, 1.416, 12.161], [4.779, 7.23, 7.441], [6.358, 0.833, 6.588], [8.708, 0.212, 11.304], [8.28, 4.0, 5.758], [10.03, 7.358, 6.045], [0.396, 3.266, 5.66], [7.738, 0.859, 7.487], [7.165, 5.497, 10.992], [0.888, 8.255, 5.919], [6.811, 3.658, 6.35], [9.665, 7.925, 11.118], [1.879, 10.136, 10.793], [4.859, 0.7, 7.304], [10.428, 4.092, 9.231], [2.859, 8.18, 12.235], [4.249, 3.403, 13.048], [3.263, 0.778, 7.738], [5.762, 3.274, 9.137], [3.157, 4.699, 10.932], [3.914, 7.117, 8.784], [10.159, 9.804, 7.622], [3.484, 1.767, 13.577], [6.037, 6.415, 6.799], [4.265, 3.652, 8.765], [8.889, 4.019, 12.217], [6.174, 2.707, 10.491], [1.521, 3.872, 9.094], [3.679, 4.803, 12.476], [0.844, 1.93, 6.465], [7.196, 6.24, 7.958], [6.655, 10.052, 5.607], [10.175, 5.834, 5.478], [0.833, 3.186, 12.475], [9.763, 5.316, 10.095], [2.39, 1.992, 7.028], [0.718, 7.776, 10.7], [3.258, 0.517, 10.766], [7.415, 8.677, 6.001], [9.414, 9.341, 11.817], [9.967, 2.835, 10.137], [3.262, 1.171, 9.286], [9.21, 0.554, 8.134], [8.287, 7.394, 8.376], [9.979, 2.842, 11.77], [6.299, 2.237, 5.743], [8.869, 8.301, 5.357], [2.142, 8.544, 10.833], [10.222, 1.77, 7.664], [6.399, 7.935, 11.523], [7.152, 0.225, 11.673], [5.864, 6.488, 11.22], [7.6, 8.695, 7.644], [8.975, 0.351, 9.707], [2.43, 9.941, 7.268], [8.74, 5.386, 11.368], [5.691, 9.816, 16.18], [0.454, 9.352, 15.367], [6.446, 5.352, 19.903], [6.307, 8.889, 23.574], [6.619, 4.461, 18.07], [6.426, 7.855, 19.509], [2.809, 8.892, 23.576], [9.87, 2.522, 19.305], [8.172, 8.424, 17.772], [1.217, 6.749, 19.45], [0.248, 4.658, 14.958], [4.554, 6.487, 21.572], [9.92, 7.018, 16.123], [2.844, 0.126, 14.033], [4.552, 2.489, 23.148], [9.805, 6.45, 23.533], [1.056, 9.211, 21.763], [2.806, 3.637, 23.586], [8.192, 5.709, 17.907], [6.303, 1.196, 23.519], [5.338, 9.478, 13.461], [2.806, 10.326, 22.043], [1.048, 1.241, 21.563], [6.308, 10.327, 22.046], [4.552, 1.236, 21.562], [10.019, 7.848, 19.296], [9.807, 10.331, 22.049], [9.807, 8.894, 23.581], [9.926, 5.348, 20.018], [4.557, 9.209, 21.757], [8.056, 1.24, 21.567], [4.557, 7.743, 23.153], [0.905, 0.861, 19.361], [8.113, 1.414, 19.525], [1.053, 2.489, 23.153], [0.932, 3.854, 19.412], [6.3, 3.638, 23.576], [9.74, 5.125, 16.569], [8.261, 6.896, 19.509], [8.558, 1.736, 16.078], [8.058, 7.743, 23.154], [4.956, 5.498, 17.825], [6.304, 5.077, 22.052], [2.804, 5.078, 22.058], [4.763, 6.698, 19.402], [6.802, 2.759, 18.909], [1.056, 7.745, 23.158], [9.804, 1.198, 23.524], [1.928, 2.404, 18.652], [2.522, 10.269, 19.793], [2.984, 7.672, 19.766], [9.806, 5.08, 22.059], [8.059, 6.489, 21.571], [1.468, 0.488, 15.718], [9.661, 0.009, 19.976], [6.574, 0.013, 19.792], [8.056, 3.963, 21.766], [8.06, 9.212, 21.761], [2.503, 5.109, 19.926], [2.806, 6.45, 23.529], [0.427, 0.093, 17.572], [2.802, 1.196, 23.514], [1.055, 3.964, 21.771], [6.309, 6.447, 23.524], [10.164, 8.71, 17.29], [1.53, 8.035, 17.815], [4.551, 3.96, 21.761], [8.054, 2.491, 23.153], [9.803, 3.64, 23.585], [6.546, 9.443, 18.148], [8.113, 3.659, 16.41], [1.052, 6.492, 21.575], [6.507, 2.764, 12.831], [3.593, 9.06, 13.57], [3.204, 1.566, 11.959], [4.529, 8.443, 17.974], [2.366, 2.434, 14.601], [5.989, 0.126, 14.665], [7.519, 0.944, 14.643], [0.736, 5.159, 17.875], [1.071, 7.225, 14.431], [7.971, 0.583, 17.588], [2.472, 5.172, 13.466], [5.899, 9.543, 11.784], [4.546, 10.086, 10.887], [2.936, 10.153, 16.966], [10.406, 1.758, 15.563], [2.858, 9.067, 18.565], [3.439, 8.112, 15.018], [1.408, 3.823, 13.993], [4.113, 9.011, 16.33]]}, "run_times": ["melt and quench of 2 cells with the learned potential PET-MAD, 64 runs (163 atoms): 2,264 to 5,360 s each on 4 vCPUs (AMD EPYC, Intel Xeon).", "r²SCAN relaxation, 128 runs (163 atoms): 98 to 851 s each on 16 vCPUs (AMD EPYC, Intel Xeon).", "HSE06 single point, 4 runs (163 atoms): 408 to 839 s each on 16 vCPUs (AMD EPYC, Intel Xeon)."]}